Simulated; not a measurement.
{"formula": "Sc8CoAu2", "space_group": "C2/m", "property": "Bader charges", "method": {"name": "r²SCAN, with Bader's analysis of the density", "program": "our DFT code", "known_error": "In our tests on over 100 crystals, our DFT code's and VASP's mean charges of an element differed by 0.01 e in the median, and by about 0.3 e at most, in perchlorates, where our DFT code's match a calculation with all the electrons."}, "notes": ["Sites are numbered by element in the order of the structure's list, and are given only where an element's atoms differ by 0.05 e or more.", "A Bader charge is not an oxidation state: in a salt it's usually smaller, and in an alloy it also counts how the atoms share the space.", "Our own script averages the atoms' charges, and gives any maximum of the density on a bond between two like atoms of a non-metal or metalloid to those atoms.", "Electrons between the atoms, as in an electride, count as an atom's unless the density has a maximum there.", "The values leave out spin–orbit coupling.", "The remaining notes are on the crystal's structure and ground state.", "r²SCAN puts the magnetic metals Cr, Fe and Co too low in energy beside many of their compounds, so one that has been made can seem unstable, most of all where that element is among its competing phases.", "r²SCAN can give a metal moments that are too large, or that the real one lacks, and can choose the wrong order."], "values": {"mean_charges_e": {"Sc": 1.28, "Co": -3.65, "Au": -3.31}, "charges_of_unlike_sites_e": {"Sc1": 1.16, "Sc2": 1.38, "Sc3": 1.34, "Sc4": 1.25}, "mean_basin_volumes_Å3": {"Sc": 14.0, "Co": 38.9, "Au": 39.7}}, "structure": {"cell": {"a": 15.944, "b": 4.794, "c": 6.367, "beta": 109.05}, "sites": [["Sc", "4i", 0.0947, 0, 0.4355], ["Sc", "4i", 0.1593, 0, 0.9581], ["Sc", "4i", 0.3024, 0, 0.7095], ["Sc", "4i", 0.4746, 0, 0.2086], ["Co", "2a", 0, 0, 0], ["Au", "4i", 0.3169, 0, 0.2981]], "relaxed_in": "r²SCAN", "starting_structure": "a guess, made by putting other elements into a known structure and scaling its cell"}, "ground_state": {"method": "r²SCAN", "program": "our DFT code", "energy_above_hull_meV_per_atom": 8, "magnetic_order": "ferromagnetic"}, "run_times": {"this_property": ["Our DFT code, r²SCAN single point with Bader charges (11 atoms, 512 k-points, spin-polarised): 92 s on 16 vCPUs (AMD EPYC)."]}}